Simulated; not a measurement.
{"formula": "K2NaMnO4", "space_group": "Fddd", "property": "Bader charges", "method": {"name": "r²SCAN+U (U = 1.7 eV on Mn), with Bader's analysis of the density", "program": "our DFT code", "known_error": "In our tests on over 100 crystals, our DFT code's and VASP's mean charges of an element differed by 0.01 e in the median, and by about 0.3 e at most, in perchlorates, where our DFT code's match a calculation with all the electrons."}, "notes": ["A Bader charge is not an oxidation state: in a salt it's usually smaller, and in an alloy it also counts how the atoms share the space.", "Our own script averages the atoms' charges, and gives any maximum of the density on a bond between two like atoms of a non-metal or metalloid to those atoms.", "The remaining notes are on the crystal's structure and ground state.", "In our tests on oxides, the gap in r²SCAN with a U missed measured ones by 0.5 eV on average, and was about as often too wide as too narrow.", "r²SCAN+U can choose the wrong magnetic order, or give one to a crystal that really has none."], "caution": "The crystal's structure or ground state is in some doubt; see the notes after the results.", "values": {"mean_charges_e": {"K": 0.85, "Na": 0.88, "Mn": 1.92, "O": -1.13}, "mean_basin_volumes_Å3": {"K": 19.4, "Na": 8.3, "Mn": 7.7, "O": 17.4}}, "structure": {"origin_choice": 2, "cell": {"a": 10.355, "b": 11.293, "c": 17.022}, "sites": [["K", "16e", 0.3052, 0.125, 0.125], ["K", "16g", 0.125, 0.125, 0.5148], ["Na", "16g", 0.125, 0.125, 0.283], ["Mn", "16f", 0.125, 0.3819, 0.125], ["O", "32h", 0.0066, 0.03, 0.3811], ["O", "32h", 0.1157, 0.2947, 0.2058]], "relaxed_in": "r²SCAN+U (U = 1.7 eV on Mn)", "starting_structure": "a calculated one from the Materials Project"}, "ground_state": {"method": "r²SCAN+U", "program": "our DFT code", "energy_above_hull_meV_per_atom": 0, "magnetic_order": "antiferromagnetic", "kind_of_order_is_decided_in_this_method": false}, "notes_on_the_results": {"notes": ["The remaining notes are on the crystal's structure and ground state.", "The magnetic order is undecided, since the lowest states are too close to rank with confidence.", "The gap depends on the order: in r²SCAN+U and on the same k-points, another state, with a net moment of 2.0 μB per formula unit, has a gap that is 0.32 eV narrower."]}, "run_times": {"this_property": ["Our DFT code, r²SCAN+U single point with Bader charges (32 atoms, 96 k-points, spin-polarised): 89 s on 16 vCPUs (AMD EPYC)."]}}